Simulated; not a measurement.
{"formula": "RuSbO4", "space_group": "P2_1/c", "property": "magnetic ordering temperature, exchange couplings and magnons", "method": {"name": "r²SCAN fit to collinear orders' energies, with a classical Monte Carlo", "program": "The DFT code and UppASD 6.0.2", "known_error": "On insulators in our tests, it came within a quarter of the measured ordering temperature for 8 of 17, and was mostly too high."}, "notes": ["The couplings are from the energies of collinear orders, with the relaxed crystal held. 21 runs were made, in cells of up to 24 atoms. The k-meshes have 64 to 150 points.", "The magnons are from linear spin-wave theory without anisotropy.", "The Curie–Weiss temperature is much rougher than an ordering temperature, and can have the wrong sign where couplings compete.", "A coupling's neighbours are the number of such pairs that an atom of its first site has, on average.", "With the same couplings, quantum spins S would have mean-field and Curie–Weiss temperatures (S + 1)/S times as large as these classical ones.", "The values leave out spin–orbit coupling.", "The remaining notes are on the crystal's structure and ground state.", "The magnetic orders were compared without spin–orbit coupling, which is strong on Ru, and can change which is lowest.", "r²SCAN can choose the wrong magnetic order, or give one to a crystal that really has none."], "caution": "Some of these results are doubtful; see the notes after them.", "structure": {"cell": {"a": 5.576, "b": 4.647, "c": 5.612, "beta": 111.58}, "sites": [["Ru", "2a", 0, 0, 0], ["Sb", "2d", 0.5, 0, 0.5], ["O", "4e", 0.156, 0.1913, 0.3517], ["O", "4e", 0.3519, 0.6979, 0.6616]], "relaxed_in": "r²SCAN", "starting_structure": "a calculated one from the Alexandria database"}, "values": {"neel_temperature_K": 54, "mean_field_temperature_K": 96, "curie_weiss_temperature_K": -106, "model_keeps_the_order": true, "magnon_bandwidth_meV": 58, "fastest_magnon_speed_km_per_s": 17, "slowest_magnon_speed_km_per_s": 8.8, "mean_spins_with_what_they_induce_μB": {"Ru": 1.0}, "chief_couplings": [{"pair": "Ru–Ru", "distance_Å": 3.64, "neighbours": 4, "spins": "opposed", "J_meV": -6.23}, {"pair": "Ru–Ru", "distance_Å": 4.65, "neighbours": 2, "spins": "parallel", "J_meV": 0.73}, {"pair": "Ru–Ru", "distance_Å": 6.29, "neighbours": 2, "spins": "opposed", "J_meV": -0.32}, {"pair": "Ru–Ru", "distance_Å": 7.26, "neighbours": 2, "spins": "opposed", "J_meV": -0.29}, {"pair": "Ru–Ru", "distance_Å": 7.29, "neighbours": 2, "spins": "parallel", "J_meV": -1.34}]}, "ground_state": {"method": "r²SCAN", "program": "dft", "energy_above_hull_meV_per_atom": 0, "magnetic_order": "antiferromagnetic"}, "notes_on_the_results": {"notes": ["They are fitted to E = −Σ J e·e over pairs of unit vectors, so a positive J favours parallel spins. There are 8 couplings, out to 7.3 Å, which take in those of longer bonds. Of the couplings, 3 are too small to tell from none, and taken as none. The fit has no separate term for 2 bonds within that reach, the shortest at 7.26 Å, so their couplings are either missing or taken in by others. The fit misses the energies by 0.31 meV per spin, where those energies span 26 meV per spin. So large a misfit could hide weak couplings that matter, so the results are rough.", "All of one atom's couplings add up to: Ru +24.9 meV. In such a sum each counts as positive where it favours this order. In the model, parallel spins lie 26 meV per spin above this order, with the structure held.", "In the model this order is stable against every small turn, so no spiral, canting or other order lies lower.", "The remaining notes are on the crystal's structure and ground state.", "Without a U, the gap in r²SCAN of a compound with moments on an open d shell can be several times too narrow."]}, "run_times": {"this_property": ["r²SCAN single point, 20 runs (spin-polarised): from 9 s (24 atoms, 64 k-points) to 19 s (24 atoms, 75 k-points) on 16 vCPUs (AMD EPYC), summing to 4.4 min.", "r²SCAN single point (12 atoms, 150 k-points, spin-polarised): 16 s on 4 vCPUs (AMD EPYC).", "UppASD, classical Heisenberg Monte Carlo temperature scan with the model's ground state and spin waves (4 spins and 24 couplings per cell, supercells of some thousands of spins): 22 s on 16 vCPUs (AMD EPYC).", "Together these used 78 vCPU-minutes."]}}